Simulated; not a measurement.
{"formula": "CrFe2C", "space_group": "Pnma", "property": "relaxed structure and formation energy", "method": {"name": "r²SCAN", "program": "dft", "known_error": "On magnetic metals in our tests, it missed measured formation enthalpies by 0.08 eV per atom and volumes by 2% on average. Its competing phases and elements may have used any of our builds. Put on one zero, their energies agreed within 0.13 meV per atom in nine of ten, but about one magnetic run in fifty ended in another state."}, "notes": ["A learned potential took the relaxation's first steps, and DFT finished it. No distortion of lower symmetry was looked for, except any that an order of spins or orbitals brings, so the crystal may be unstable against one.", "The hull is built from a list of measured and predicted phases of these elements, in the same method. Most of those were relaxed by a learned potential and then loosely by DFT, which in a few left the potential's cell as it was.", "In our tests the cohesive energies of 22 transition metals missed by 0.4 eV per atom on average, and a compound carries its elements' errors in proportion.", "The states at the Fermi level are averaged over about 0.1 eV.", "Our list of phases has no other structure of this formula, so none was compared.", "r²SCAN puts the magnetic metals Cr, Fe and Co too low in energy beside many of their compounds, so one that has been made can seem unstable, most of all where that element is among its competing phases. In our tests, the formation energies of CoSb, Co₂P, Zr₂Co, HfCo₂, FeGe, FeSi and Cr₃Si lay about 0.1 to 0.2 eV per atom above measured ones, but those of Pt's alloys with Cr or Fe (CrPt₃, FePt, FePt₃ and Fe₃Pt) lay about as far below.", "r²SCAN can give a metal moments that are too large, or that the real one lacks, and can choose the wrong order."], "structure": {"cell": {"a": 5.112, "b": 6.907, "c": 4.459}, "sites": [["Cr", "4c", 0.0304, 0.25, 0.1502], ["Fe", "8d", 0.1721, 0.0717, 0.6551], ["C", "4c", 0.373, 0.25, 0.9218]], "relaxed_in": "r²SCAN", "before_relaxation": {"source": "a calculated one from the Open Quantum Materials Database", "space_group": "Pnma", "cell": {"a": 5.013, "b": 6.82, "c": 4.377}, "sites": [["Cr", "4c", 0.035, 0.25, 0.1601], ["Fe", "8d", 0.182, 0.0693, 0.6601], ["C", "4c", 0.383, 0.25, 0.9173]]}}, "values": {"formation_energy_eV_per_atom": 0.191, "energy_above_hull_meV_per_atom": 193, "cohesive_energy_eV_per_atom": 4.92, "band_gap_eV": 0.0, "states_at_fermi_level_per_eV_per_atom": 0.51, "unenhanced_sommerfeld_coefficient_mJ_per_K2_per_mol_of_atoms": 1.21, "density_g_per_cm3": 7.41, "volume_Å3_per_atom": 9.84, "magnetic_order": "ferrimagnetic", "kind_of_order_is_decided_in_this_method": true, "net_moment_μB_per_formula_unit": 1.99, "dimensions_of_bonding": 3, "is_polar": false, "nearest_neighbours_Å": {"Fe–C": 1.99, "Cr–C": 2.03}, "neighbours": {"Cr": "2 C at 2.03 and 2.07 Å (143° apart), 10 Fe at 2.59 to 2.69 Å and 2 Cr at 2.71 Å [1 more C at 2.67 Å]", "Fe": "3 C (1 at 1.99, 1 at 2.00 and 1 at 2.46 Å, the nearest two 97° apart), 6 Fe at 2.45 to 2.69 Å and 5 Cr at 2.59 to 2.69 Å", "C": "6 Fe (2 at 1.99, 2 at 2.00 and 2 at 2.46 Å) and 2 Cr at 2.03 and 2.07 Å"}, "lowest_mixture_of_other_formulas": [{"formula": "Fe", "share_of_atoms": 0.5}, {"formula": "Cr3C2", "space_group": "Pnma", "share_of_atoms": 0.417, "formation_energy_eV_per_atom": -0.004, "structure_is_from": "the Materials Project"}, {"formula": "C", "share_of_atoms": 0.083}], "energy_above_that_mixture_meV_per_atom": 193}, "notes_on_the_results": {"notes": ["Through its 3 C, Fe shares edges with 2 Fe, and corners with 11 Fe (Fe–C–Fe 69 to 139°). That count leaves out Cr.", "The formation energy is relative to antiferromagnetic bcc Cr, ferromagnetic bcc Fe and graphite."]}, "run_times": {"relaxation_and_ground_state": ["The learned potential PET-OMat, first guess at the structure, which DFT may not use (16 atoms): 10 s on 4 vCPUs (AMD EPYC).", "r²SCAN single point (16 atoms, 72 k-points, spin-polarised): 4.8 min on 4 vCPUs (Intel Xeon).", "r²SCAN single point, 2 runs (16 atoms, 288 k-points, spin-polarised, light settings): 2.9 to 11 min each on 16 vCPUs (AMD EPYC).", "r²SCAN relaxation, 7 runs (16 atoms, spin-polarised): from 30 s to 89 s (both of those: 240 k-points, 8 steps) on 16 vCPUs, summing to 6.4 min.", "r²SCAN single point (16 atoms, 288 k-points, light settings): 18 s on 4 vCPUs (Intel Xeon).", "r²SCAN single point, 64 runs (16 atoms, spin-polarised): from 11 s to 2.2 min (both of those: 288 k-points, light settings) on 16 vCPUs (AMD EPYC), summing to 37 min.", "r²SCAN single point with band energies (16 atoms, 560 k-points, bands at 250 k-points, spin-polarised): 43 s on 16 vCPUs (AMD EPYC).", "Together these used 16 vCPU-hours."]}}